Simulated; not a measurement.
{"formula": "BaRuO3", "space_group": "R-3m", "property": "cell", "units": {"volume": "Å³ per atom", "a": "Å", "c": "Å"}, "notes": ["A calculated cell leaves out zero-point and thermal expansion, unless its method names them.", "The starting structure is a calculated one from the Materials Project, with 15 atoms in the primitive cell.", "Each ground state has the lowest of a few collinear magnetic orders, which needn't be the real crystal's.", "A method without structure_from relaxed the crystal itself. Its time sums all of its runs on this crystal, with any search of magnetic orders. A method with structure_from starts from that ground state, whose runs its time leaves out, and so does one with relaxed_again_from, which then relaxes the crystal by its own method. Runs on elements and free atoms, which many crystals share, are mostly left out too. Machines differ, so like runs' times can differ severalfold. K-points are counted before symmetry."], "notes_on_several_methods": [{"methods": ["BLYP", "PBE", "revPBE", "RPBE", "BEEF-vdW", "optB86b-vdW", "optB88-vdW", "PBE+D3", "rev-vdW-DF2", "revPBE+D3", "rVV10", "vdW-DF2", "vdW-DF3-opt2", "MS2", "revTPSS", "r²SCAN", "r²SCAN+D3", "r²SCAN+D4", "r²SCAN+rVV10", "SCAN"], "note": "The ground state's runs didn't search the filling of the open d or f shell, so a state of lower energy, perhaps with a gap, may have been missed."}], "calculated": {"the local density approximation": [{"method": "LDA", "program": "our DFT code", "values": {"volume": 12.99, "a": 5.63, "c": 21.304}, "magnetic_order": "none", "vCPU_hours": 0.38, "longest_run": "Our DFT code, LDA single point (15 atoms, 108 k-points, spin-polarised, light settings): 14 s on 4 vCPUs (AMD EPYC)"}], "GGAs": [{"method": "AM05", "program": "VASP 6.6.1", "values": {"volume": 13.5, "a": 5.706, "c": 21.547}, "magnetic_order": "none"}, {"method": "BLYP", "program": "our DFT code", "values": {"volume": 14.77, "a": 5.888, "c": 22.14}, "magnetic_order": "ferrimagnetic", "vCPU_hours": 1.8, "longest_run": "Our DFT code, BLYP single point (30 atoms, 64 k-points, spin-polarised, light settings): 1.7 min on 16 vCPUs (AMD EPYC)"}, {"method": "PBE", "program": "our DFT code", "values": {"volume": 14.09, "a": 5.79, "c": 21.845}, "magnetic_order": "ferrimagnetic", "vCPU_hours": 1.3, "longest_run": "Our DFT code, PBE single point with band energies (15 atoms, 500 k-points, bands at 151 k-points, spin-polarised): 45 s on 16 vCPUs (AMD EPYC)"}, {"method": "PBEsol", "program": "our DFT code", "values": {"volume": 13.4, "a": 5.689, "c": 21.512}, "magnetic_order": "none", "vCPU_hours": 1.2, "longest_run": "Our DFT code, PBEsol single point (15 atoms, 500 k-points, spin-polarised): 72 s on 16 vCPUs (AMD EPYC)"}, {"method": "revPBE", "program": "our DFT code", "values": {"volume": 14.49, "a": 5.845, "c": 22.037}, "magnetic_order": "ferrimagnetic", "vCPU_hours": 3.3, "longest_run": "Our DFT code, revPBE single point (30 atoms, 392 k-points, spin-polarised): 3.7 min on 16 vCPUs (Intel Xeon)"}, {"method": "RPBE", "program": "our DFT code", "values": {"volume": 14.64, "a": 5.866, "c": 22.109}, "magnetic_order": "ferrimagnetic", "vCPU_hours": 1.5, "longest_run": "Our DFT code, RPBE single point with band energies (15 atoms, 500 k-points, bands at 153 k-points, spin-polarised): 51 s on 16 vCPUs (AMD EPYC)"}], "GGAs with dispersion forces": [{"method": "BEEF-vdW", "program": "VASP 6.6.1", "values": {"volume": 14.36, "a": 5.824, "c": 21.992}, "magnetic_order": "antiferromagnetic"}, {"method": "optB86b-vdW", "program": "VASP 6.6.1", "values": {"volume": 13.66, "a": 5.729, "c": 21.629}, "magnetic_order": "antiferromagnetic, undecided"}, {"method": "optB88-vdW", "program": "VASP 6.6.1", "values": {"volume": 13.89, "a": 5.759, "c": 21.756}, "magnetic_order": "antiferromagnetic"}, {"method": "PBE+D3", "program": "our DFT code", "values": {"volume": 13.75, "a": 5.739, "c": 21.692}, "magnetic_order": "ferrimagnetic", "vCPU_hours": 1.0, "longest_run": "Our DFT code, PBE+D3 single point (15 atoms, 108 k-points, spin-polarised, light settings): 42 s on 4 vCPUs (Intel Xeon)"}, {"method": "rev-vdW-DF2", "program": "VASP 6.6.1", "values": {"volume": 13.7, "a": 5.736, "c": 21.643}, "magnetic_order": "antiferromagnetic, undecided"}, {"method": "revPBE+D3", "program": "our DFT code", "values": {"volume": 13.82, "a": 5.749, "c": 21.721}, "magnetic_order": "ferrimagnetic", "vCPU_hours": 1.3, "longest_run": "Our DFT code, revPBE+D3 single point with band energies (15 atoms, 500 k-points, bands at 523 k-points, spin-polarised): 79 s on 16 vCPUs (Intel Xeon)"}, {"method": "rVV10", "program": "VASP 6.6.1", "values": {"volume": 14.21, "a": 5.798, "c": 21.96}, "magnetic_order": "antiferromagnetic"}, {"method": "vdW-DF-cx", "program": "VASP 6.6.1", "values": {"volume": 13.48, "a": 5.701, "c": 21.555}, "magnetic_order": "none"}, {"method": "vdW-DF2", "program": "VASP 6.6.1", "values": {"volume": 15.02, "a": 5.917, "c": 22.29}, "magnetic_order": "antiferromagnetic"}, {"method": "vdW-DF3-opt2", "program": "VASP 6.6.1", "values": {"volume": 13.63, "a": 5.725, "c": 21.608}, "magnetic_order": "antiferromagnetic, undecided"}], "meta-GGAs": [{"method": "LAK", "program": "VASP 6.6.1", "values": {"volume": 14.41, "a": 5.847, "c": 21.897}, "magnetic_order": "antiferromagnetic, undecided"}, {"method": "MS2", "program": "VASP 6.6.1", "notes": ["In our tests on magnetic metals, MS2's runs in VASP on one structure settled in states up to 0.17 eV per atom apart."], "values": {"volume": 13.71, "a": 5.758, "c": 21.478}, "magnetic_order": "ferrimagnetic"}, {"method": "revTPSS", "program": "VASP 6.6.1", "values": {"volume": 13.7, "a": 5.735, "c": 21.65}, "magnetic_order": "ferrimagnetic"}, {"method": "r²SCAN", "program": "our DFT code", "values": {"volume": 13.81, "a": 5.771, "c": 21.549}, "magnetic_order": "ferrimagnetic, undecided", "vCPU_hours": 1.8, "H100_GPU_hours": 0.0054, "longest_run": "Our DFT code, r²SCAN relaxation (15 atoms, 96 k-points, spin-polarised, 15 steps): 2.5 min on 4 vCPUs (AMD EPYC 9R45)"}, {"method": "r²SCAN+D3", "program": "our DFT code", "values": {"volume": 13.66, "a": 5.747, "c": 21.49}, "magnetic_order": "ferrimagnetic, undecided", "vCPU_hours": 2.9, "longest_run": "Our DFT code, r²SCAN+D3 relaxation (15 atoms, 486 k-points, spin-polarised, 2 steps): 86 s on 16 vCPUs (AMD EPYC)"}, {"method": "r²SCAN+D4", "program": "our DFT code", "values": {"volume": 13.7, "a": 5.754, "c": 21.504}, "magnetic_order": "ferrimagnetic, undecided", "vCPU_hours": 2.7, "longest_run": "Our DFT code, r²SCAN+D4 single point with band energies (15 atoms, 486 k-points, bands at 42 k-points, spin-polarised): 89 s on 16 vCPUs (AMD EPYC)"}, {"method": "r²SCAN+rVV10", "program": "our DFT code", "values": {"volume": 13.62, "a": 5.741, "c": 21.471}, "magnetic_order": "ferrimagnetic, undecided", "vCPU_hours": 4.5, "longest_run": "Our DFT code, r²SCAN+rVV10 relaxation (30 atoms, 108 k-points, spin-polarised, 9 steps): 5.9 min on 16 vCPUs (AMD EPYC)"}, {"method": "SCAN", "program": "VASP 6.6.1", "values": {"volume": 13.75, "a": 5.764, "c": 21.505}, "magnetic_order": "ferrimagnetic, undecided"}], "hybrid functionals": [{"method": "B3LYP", "program": "our DFT code", "values": {"volume": 14.49}, "magnetic_order": "ferrimagnetic, undecided", "vCPU_hours": 287, "H100_GPU_hours": 0.0054, "longest_run": "Our DFT code, B3LYP single point, unfinished (15 atoms, 108 k-points, spin-polarised): 5.0 h on 16 vCPUs (AMD EPYC)"}, {"method": "HSE06", "program": "our DFT code", "values": {"volume": 13.9}, "magnetic_order": "ferrimagnetic, undecided", "vCPU_hours": 173, "H100_GPU_hours": 0.0054, "longest_run": "Our DFT code, HSE06 relaxation, unfinished (15 atoms, 108 k-points, spin-polarised): 5.0 h on 16 vCPUs (Intel Xeon)"}, {"method": "HSE06+D3", "program": "our DFT code", "values": {"volume": 13.28, "a": 5.688, "c": 21.329}, "magnetic_order": "antiferromagnetic", "vCPU_hours": 141, "longest_run": "Our DFT code, HSE06+D3 single point, unfinished (15 atoms, 108 k-points, spin-polarised): 5.0 h on 16 vCPUs (AMD EPYC)"}, {"method": "HSEsol", "program": "our DFT code", "values": {"volume": 13.26, "a": 5.687, "c": 21.311}, "magnetic_order": "antiferromagnetic, undecided", "vCPU_hours": 171, "H100_GPU_hours": 0.0054, "longest_run": "Our DFT code, HSEsol relaxation, unfinished (15 atoms, 108 k-points, spin-polarised): 5.0 h on 16 vCPUs (AMD EPYC)"}, {"method": "PBE0", "program": "our DFT code", "values": {"volume": 13.92}, "magnetic_order": "ferrimagnetic, undecided", "vCPU_hours": 228, "H100_GPU_hours": 0.0054, "longest_run": "Our DFT code, PBE0 relaxation, unfinished (15 atoms, 108 k-points, spin-polarised): 5.0 h on 16 vCPUs (AMD EPYC)"}, {"method": "r²SCAN0", "program": "our DFT code", "values": {"volume": 13.86}, "magnetic_order": "ferrimagnetic, undecided", "vCPU_hours": 215, "H100_GPU_hours": 0.0054, "longest_run": "Our DFT code, r²SCAN0 single point, unfinished (15 atoms, 108 k-points, spin-polarised): 5.0 h on 16 vCPUs (AMD EPYC)"}, {"method": "r²SCANh", "program": "our DFT code", "values": {"volume": 13.73, "a": 5.748, "c": 21.592}, "magnetic_order": "antiferromagnetic", "vCPU_hours": 57, "H100_GPU_hours": 0.0054, "longest_run": "Our DFT code, r²SCANh relaxation (15 atoms, 108 k-points, spin-polarised, 5 steps): 28 min on 16 vCPUs (Intel Xeon)"}]}, "without_a_value": [{"methods": ["r²SCAN-L in VASP"], "why": "Our set-up doesn't run it."}, {"methods": ["OFR2 in VASP"], "why": "Our set-up doesn't run it."}], "notes_on_the_results": {"notes_on_several_methods": [{"methods": ["B3LYP", "HSE06", "PBE0", "r²SCAN0"], "note": "Its relaxed structure has space group Cm."}]}}